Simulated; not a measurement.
{"material": "I4/mmm ZrH₂(101) on P2₁3 CoSi(110)", "family": "joints between two conductors", "design": {"substrate": "CoSi", "film": "ZrH2", "fit": 1}, "method": "One abrupt interface between two stoichiometric slabs in vacuum, at 0 K, with the film strained to the substrate. Indices are on the axes of each space group's standard setting. Each crystal was relaxed beforehand in r²SCAN+rVV10 in VASP. The learned potential PET-MAD ranked its faces and endings, and with D3 chose the arrangement, and but for magnetic metals and some other magnets set the film's thinning and inner displacements and each slab's far face, which DFT holds as they are. r²SCAN+rVV10 in our DFT code (PAW, 480 eV, dipole correction) relaxed up to 6 Å on each side of the interface, and the same atoms of each slab alone, for up to three pairs of endings. The values are those of the pair with the highest work of separation less the cost of its two cuts, which is the potential's less what the bare slabs gain in DFT.", "check_against_measurements": {"summary": "The works were compared with published values for 30 pairs. The 6 pairs of solid elements, whose values rest on estimated surface energies, were 0.27 J/m² off (root mean square), but the 24 of a metal on a carbide, nitride or boride, mostly measured as liquid drops and then raised by 28% (the median by which the solid metals' calculated surface energies exceed their liquids' measured surface tensions), were 1.3 J/m² too high on average, and their differences hardly beat predicting none (1.15 against 1.26 J/m²). The work functions of 41 faces, nearly all of elements, were 0.31 eV off, and 0.11 eV too low on average. Works between other compounds, and the distance, are unchecked. About a fifth of the library was added after this comparison: most of its magnets, ordered alloys and semimetals, every crystal of over 24 atoms, and those with Pr, Nd or a noble gas.", "properties": {"work of separation": {"bar": "missed, with an error in a change of 1.18 J/m², against a bar of 0.45 and 1.44 for predicting no change", "least_change_taken_as_resolved": "1.45 J/m²"}, "contact potential": {"bar": "missed, with an error in a change of 0.41 eV, against a bar of 0.30 and 0.82 for predicting no change", "least_change_taken_as_resolved": "0.45 eV"}}}, "warnings": ["Nothing tests how far the two crystals would react in time, or whether this interface could be grown. Other faces, endings or oxygen contents can give very different values."], "substrate": {"formula": "CoSi", "space_group": "P2_13", "lattice_lengths_A": [4.376, 4.376, 4.376], "face": "(110)", "cells_in_the_ending": 1, "outer_planes_before_relaxing": "Si, CoSi at 0.6 Å, Co₂ at 1.4 Å, CoSi at 2.1 Å", "on_the_relaxed_bare_face": "each element's outermost atom lies at a depth of 0.0 Å for Si and 0.6 Å for Co", "bare_work_function_eV": 5.1}, "film": {"formula": "ZrH2", "space_group": "I4/mmm", "lattice_lengths_A": [3.508, 3.508, 4.443], "face": "(101)", "cells_in_the_ending": 1, "outer_planes_before_relaxing": "H, Zr at 0.7 Å, H at 1.4 Å, H at 2.8 Å", "on_the_relaxed_bare_face": "each element's outermost atom lies at a depth of 0.0 Å for H and 0.9 Å for Zr", "note": "The lattice lengths are the unstrained crystal's, and the bare levels the strained film's.", "bare_work_function_eV": 3.79}, "fit": "11 cells of ZrH₂(101) on 4 of CoSi(110), with [31-3] along [001], in 108.3 Å² and 260 atoms; the film is strained by +1.4% and −2.2% in the plane and +0.5% along its normal", "values": {"work_of_separation_J_per_m2": 2.18, "shortest_distance_across_A": 1.72, "contact_potential_eV": -1.31}, "standard_errors": {}, "definitions": {"work_of_separation_J_per_m2": "The energy to part the interface into two relaxed slabs, with the film still strained.", "shortest_distance_across_A": "The shortest distance between an atom of the substrate and one of the film.", "contact_potential_eV": "The film's work function less the substrate's, on the bare faces that join."}, "search": ["the learned potential PET-MAD, with D3's dispersion, relaxed 32 placings, and has a work of separation of 2.48 J/m² for this one", "CoSi ends, before relaxing and in one cell of its face, in Si, CoSi at 0.6 Å, Co₂ at 1.4 Å, CoSi at 2.1 Å", "ZrH₂ ends, before relaxing and in one cell of its face, in H, Zr at 0.7 Å, H at 1.4 Å, H at 2.8 Å"], "other_endings": [], "bonding": "shortest distance across 1.72 Å (H–Co, the film's atom first); contacts within 1.17 times their covalent radii and 0.7 Å of both atoms' shortest: H–Co 1.8 per nm² at 1.72–1.83 Å, Zr–Co 7.4 per nm² at 2.55–3.48 Å, Zr–Si 12.0 per nm² at 2.57–3.20 Å", "structure": {"cell_A": [[8.752, 0.0, 0.0], [0.0, 12.377, 0.0], [0.0, 0.0, 38.4]], "symbols": "Si Co Si Co Co Co Si Si Si Co Si Co Co Co Si Si Si Co Si Co Co Co Si Si Si Co Si Co Co Co Si Si Si Co Si Co Co Co Si Si Si Co Si Co Co Co Si Si Si Co Si Co Co Co Si Si Si Co Si Co Co Co Si Si Si Co Si Co Co Co Si Si Si Co Si Co Co Co Si Si Si Co Si Co Co Co Si Si Si Co Si Co Co Co Si Si Si Co Si Co Co Co Si Si Si Co Si Co Co Co Si Si Si Co Si Co Co Co Si Si Si Co Si Co Co Co Si Si H Zr H H Zr H H Zr H H Zr H H Zr H H Zr H H Zr H H Zr H H Zr H H Zr H H Zr H H Zr H H Zr H H Zr H H Zr H H Zr H H Zr H H Zr H H Zr H H Zr H H Zr H H Zr H H Zr H H Zr H H Zr H H Zr H H Zr H H Zr H H Zr H H Zr H H Zr H H Zr H H Zr H H Zr H H Zr H H Zr H H Zr H H Zr H H Zr H H Zr H H Zr H H Zr H H Zr H H Zr H", "substrate_atoms": 128, "positions_from_the_learned_potential_A": [[2.65, 12.25, 7.67], [0.48, 5.53, 8.25], [1.74, 3.65, 8.23], [3.89, 3.16, 8.89], [1.75, 1.53, 9.06], [2.65, 5.31, 9.81], [3.97, 1.01, 9.57], [0.41, 4.65, 10.32], [2.6, 3.07, 10.68], [0.47, 2.43, 11.28], [1.78, 0.59, 11.26], [3.91, 0.0, 11.93], [1.73, 4.64, 12.18], [2.65, 2.2, 12.81], [3.97, 4.06, 12.8], [0.41, 1.55, 13.38], [2.6, 0.0, 13.77], [0.46, 5.54, 14.35], [1.78, 3.67, 14.35], [3.91, 3.1, 14.99], [1.73, 1.54, 15.22], [2.63, 5.3, 15.88], [3.97, 0.96, 15.88], [0.4, 4.66, 16.48], [2.61, 3.1, 16.86], [0.48, 2.45, 17.3], [1.81, 0.55, 17.52], [3.97, 0.02, 18.07], [1.68, 4.59, 18.33], [2.7, 2.15, 18.95], [3.87, 4.09, 18.96], [0.38, 1.69, 19.38], [2.65, 6.06, 7.67], [0.48, 11.71, 8.25], [1.74, 9.84, 8.23], [3.89, 9.35, 8.89], [1.75, 7.71, 9.06], [2.65, 11.5, 9.81], [3.97, 7.2, 9.57], [0.41, 10.84, 10.32], [2.6, 9.26, 10.68], [0.47, 8.62, 11.28], [1.78, 6.78, 11.26], [3.91, 6.19, 11.93], [1.73, 10.83, 12.18], [2.65, 8.39, 12.81], [3.97, 10.25, 12.8], [0.41, 7.74, 13.38], [2.6, 6.19, 13.77], [0.47, 11.72, 14.35], [1.77, 9.86, 14.35], [3.92, 9.28, 14.99], [1.71, 7.73, 15.23], [2.65, 11.49, 15.87], [3.96, 7.14, 15.9], [0.42, 10.85, 16.49], [2.58, 9.3, 16.82], [0.44, 8.64, 17.36], [1.75, 6.72, 17.5], [3.87, 6.19, 18.09], [1.74, 10.82, 18.29], [2.57, 8.39, 18.88], [3.99, 10.27, 18.9], [0.45, 7.7, 19.38], [7.03, 12.25, 7.67], [4.86, 5.53, 8.25], [6.12, 3.65, 8.23], [8.27, 3.16, 8.89], [6.12, 1.53, 9.06], [7.03, 5.31, 9.81], [8.35, 1.01, 9.57], [4.79, 4.65, 10.32], [6.97, 3.07, 10.68], [4.84, 2.43, 11.28], [6.15, 0.59, 11.26], [8.29, 0.0, 11.93], [6.1, 4.64, 12.18], [7.03, 2.2, 12.81], [8.34, 4.06, 12.8], [4.79, 1.55, 13.38], [6.97, 0.0, 13.77], [4.84, 5.54, 14.36], [6.15, 3.68, 14.34], [8.29, 3.1, 14.96], [6.1, 1.55, 15.21], [7.01, 5.32, 15.9], [8.35, 0.96, 15.88], [4.77, 4.67, 16.5], [6.94, 3.16, 16.77], [4.84, 2.45, 17.34], [6.18, 0.53, 17.46], [8.33, 0.01, 18.1], [6.04, 4.59, 18.35], [7.04, 2.2, 18.74], [8.3, 4.05, 18.94], [4.99, 1.6, 19.41], [7.03, 6.06, 7.67], [4.86, 11.71, 8.25], [6.12, 9.84, 8.23], [8.27, 9.35, 8.89], [6.12, 7.71, 9.06], [7.03, 11.5, 9.81], [8.35, 7.2, 9.57], [4.79, 10.84, 10.32], [6.97, 9.26, 10.68], [4.84, 8.62, 11.28], [6.15, 6.78, 11.26], [8.29, 6.19, 11.93], [6.1, 10.83, 12.18], [7.03, 8.39, 12.81], [8.34, 10.25, 12.8], [4.79, 7.74, 13.38], [6.97, 6.19, 13.77], [4.84, 11.72, 14.34], [6.16, 9.86, 14.36], [8.29, 9.28, 14.99], [6.09, 7.73, 15.24], [7.05, 11.48, 15.87], [8.33, 7.15, 15.89], [4.79, 10.85, 16.45], [6.99, 9.25, 16.87], [4.84, 8.63, 17.38], [6.13, 6.73, 17.61], [8.27, 6.16, 18.09], [6.13, 10.8, 18.24], [7.03, 8.41, 19.07], [8.39, 10.3, 19.03], [4.64, 7.79, 19.45], [3.38, 12.16, 30.73], [1.49, 0.14, 29.87], [5.13, 11.75, 29.21], [1.21, 0.05, 27.84], [4.84, 11.65, 27.08], [2.92, 12.02, 26.38], [4.64, 11.63, 25.02], [2.7, 11.94, 24.33], [0.82, 12.31, 23.49], [2.58, 11.83, 22.23], [3.16, 9.97, 21.48], [4.35, 11.52, 21.11], [0.99, 2.03, 30.73], [7.86, 2.4, 29.87], [2.74, 1.62, 29.21], [7.58, 2.3, 27.84], [2.46, 1.53, 27.08], [0.54, 1.89, 26.38], [2.26, 1.47, 25.01], [0.36, 1.82, 24.27], [7.21, 2.2, 23.56], [0.29, 1.77, 22.2], [0.73, 12.21, 21.31], [2.08, 1.33, 21.1], [0.2, 11.03, 30.73], [7.06, 11.4, 29.87], [1.95, 10.63, 29.21], [6.78, 11.3, 27.84], [1.66, 10.53, 27.08], [8.49, 10.9, 26.38], [1.46, 10.45, 25.0], [8.28, 10.85, 24.28], [6.4, 11.23, 23.63], [8.09, 10.87, 22.17], [8.68, 9.0, 21.63], [1.28, 10.34, 21.03], [6.56, 0.91, 30.73], [4.68, 1.27, 29.87], [8.31, 0.5, 29.21], [4.4, 1.18, 27.84], [8.03, 0.4, 27.08], [6.1, 0.77, 26.38], [7.85, 0.36, 25.0], [5.93, 0.71, 24.32], [4.02, 1.06, 23.7], [5.86, 0.63, 22.23], [6.25, 11.1, 20.76], [7.56, 0.23, 21.06], [4.17, 3.16, 30.73], [2.29, 3.52, 29.87], [5.93, 2.75, 29.21], [2.01, 3.43, 27.84], [5.64, 2.65, 27.08], [3.72, 3.02, 26.38], [5.46, 2.62, 25.01], [3.52, 2.97, 24.33], [1.64, 3.31, 23.47], [3.45, 2.94, 22.24], [3.89, 0.96, 21.68], [5.18, 2.48, 21.24], [1.79, 5.41, 30.73], [8.65, 5.77, 29.87], [3.54, 5.0, 29.21], [8.37, 5.68, 27.84], [3.25, 4.9, 27.08], [1.33, 5.27, 26.38], [3.04, 4.84, 25.0], [1.17, 5.2, 24.24], [8.04, 5.56, 23.46], [1.15, 5.22, 22.05], [1.63, 3.29, 21.29], [2.98, 4.77, 21.02], [7.36, 4.28, 30.73], [5.47, 4.65, 29.87], [0.36, 3.87, 29.21], [5.19, 4.55, 27.84], [0.07, 3.78, 27.08], [6.9, 4.14, 26.38], [8.66, 3.72, 24.98], [6.75, 4.09, 24.3], [4.83, 4.43, 23.61], [6.74, 4.1, 22.18], [7.14, 2.14, 21.42], [8.46, 3.68, 21.38], [4.97, 6.53, 30.73], [3.08, 6.9, 29.87], [6.72, 6.12, 29.21], [2.8, 6.8, 27.84], [6.44, 6.03, 27.08], [4.51, 6.4, 26.38], [6.26, 5.96, 25.02], [4.32, 6.31, 24.36], [2.46, 6.68, 23.46], [4.29, 6.26, 22.27], [4.87, 4.45, 21.52], [6.06, 6.0, 20.95], [2.58, 8.78, 30.73], [0.7, 9.15, 29.87], [4.34, 8.38, 29.21], [0.42, 9.05, 27.84], [4.05, 8.28, 27.08], [2.13, 8.65, 26.38], [3.88, 8.23, 25.02], [1.98, 8.56, 24.31], [0.06, 8.94, 23.67], [1.84, 8.53, 22.22], [2.51, 6.68, 21.17], [3.7, 8.12, 21.79], [8.15, 7.66, 30.73], [6.27, 8.02, 29.87], [1.15, 7.25, 29.21], [5.99, 7.93, 27.84], [0.87, 7.15, 27.08], [7.7, 7.52, 26.38], [0.72, 7.07, 25.0], [7.55, 7.42, 24.35], [5.62, 7.83, 23.81], [7.54, 7.39, 22.28], [7.99, 5.6, 21.24], [0.55, 7.09, 21.25], [5.77, 9.91, 30.73], [3.88, 10.27, 29.87], [7.52, 9.5, 29.21], [3.6, 10.18, 27.84], [7.23, 9.4, 27.08], [5.31, 9.77, 26.38], [7.06, 9.35, 25.02], [5.16, 9.77, 24.35], [3.25, 10.06, 23.59], [5.12, 9.77, 22.19], [5.65, 7.79, 21.8], [6.82, 9.13, 20.88]], "relaxed_positions_A": [[2.65, 12.25, 7.67], [0.48, 5.53, 8.25], [1.74, 3.65, 8.23], [3.89, 3.16, 8.89], [1.75, 1.53, 9.06], [2.65, 5.31, 9.81], [3.97, 1.01, 9.57], [0.41, 4.65, 10.32], [2.6, 3.07, 10.68], [0.47, 2.43, 11.28], [1.78, 0.59, 11.26], [3.91, 0.0, 11.93], [1.73, 4.64, 12.18], [2.65, 2.2, 12.81], [3.97, 4.06, 12.8], [0.41, 1.55, 13.38], [2.6, 0.0, 13.77], [0.45, 5.54, 14.37], [1.77, 3.67, 14.37], [3.91, 3.09, 15.0], [1.73, 1.54, 15.25], [2.61, 5.28, 15.92], [3.95, 0.95, 15.89], [0.39, 4.65, 16.5], [2.6, 3.08, 16.9], [0.47, 2.43, 17.34], [1.82, 0.55, 17.54], [3.96, -0.01, 18.06], [1.62, 4.53, 18.43], [2.73, 2.1, 19.12], [3.84, 4.05, 19.01], [0.35, 1.72, 19.41], [2.65, 6.06, 7.67], [0.48, 11.71, 8.25], [1.74, 9.84, 8.23], [3.89, 9.35, 8.89], [1.75, 7.71, 9.06], [2.65, 11.5, 9.81], [3.97, 7.2, 9.57], [0.41, 10.84, 10.32], [2.6, 9.26, 10.68], [0.47, 8.62, 11.28], [1.78, 6.78, 11.26], [3.91, 6.19, 11.93], [1.73, 10.83, 12.18], [2.65, 8.39, 12.81], [3.97, 10.25, 12.8], [0.41, 7.74, 13.38], [2.6, 6.19, 13.77], [0.46, 11.72, 14.35], [1.77, 9.85, 14.37], [3.91, 9.27, 15.0], [1.72, 7.72, 15.26], [2.64, 11.47, 15.88], [3.95, 7.13, 15.92], [0.43, 10.84, 16.49], [2.58, 9.28, 16.88], [0.43, 8.65, 17.4], [1.73, 6.7, 17.54], [3.84, 6.14, 18.11], [1.73, 10.82, 18.34], [2.52, 8.38, 19.0], [4.01, 10.24, 18.97], [0.4, 7.68, 19.41], [7.03, 12.25, 7.67], [4.86, 5.53, 8.25], [6.12, 3.65, 8.23], [8.27, 3.16, 8.89], [6.12, 1.53, 9.06], [7.03, 5.31, 9.81], [8.35, 1.01, 9.57], [4.79, 4.65, 10.32], [6.97, 3.07, 10.68], [4.84, 2.43, 11.28], [6.15, 0.59, 11.26], [8.29, 0.0, 11.93], [6.1, 4.64, 12.18], [7.03, 2.2, 12.81], [8.34, 4.06, 12.8], [4.79, 1.55, 13.38], [6.97, 0.0, 13.77], [4.83, 5.54, 14.37], [6.13, 3.68, 14.35], [8.29, 3.1, 14.96], [6.09, 1.54, 15.23], [6.99, 5.31, 15.93], [8.34, 0.96, 15.88], [4.76, 4.66, 16.51], [6.92, 3.15, 16.77], [4.82, 2.44, 17.39], [6.17, 0.51, 17.4], [8.33, 0.03, 18.12], [5.99, 4.55, 18.4], [7.03, 2.17, 18.72], [8.2, 4.06, 18.97], [5.05, 1.46, 19.42], [7.03, 6.06, 7.67], [4.86, 11.71, 8.25], [6.12, 9.84, 8.23], [8.27, 9.35, 8.89], [6.12, 7.71, 9.06], [7.03, 11.5, 9.81], [8.35, 7.2, 9.57], [4.79, 10.84, 10.32], [6.97, 9.26, 10.68], [4.84, 8.62, 11.28], [6.15, 6.78, 11.26], [8.29, 6.19, 11.93], [6.1, 10.83, 12.18], [7.03, 8.39, 12.81], [8.34, 10.25, 12.8], [4.79, 7.74, 13.38], [6.97, 6.19, 13.77], [4.84, 11.72, 14.35], [6.15, 9.84, 14.37], [8.29, 9.27, 15.0], [6.08, 7.72, 15.28], [7.05, 11.46, 15.88], [8.32, 7.14, 15.91], [4.77, 10.83, 16.47], [6.97, 9.25, 16.89], [4.82, 8.61, 17.43], [6.12, 6.72, 17.62], [8.25, 6.14, 18.13], [6.11, 10.81, 18.27], [7.0, 8.43, 19.12], [8.36, 10.33, 19.04], [4.63, 7.7, 19.49], [3.49, 12.22, 30.76], [1.61, 0.21, 29.9], [5.25, 11.81, 29.24], [1.33, 0.11, 27.87], [4.96, 11.72, 27.11], [3.04, 12.08, 26.42], [4.72, 11.7, 25.04], [2.76, 12.01, 24.37], [0.88, 12.36, 23.53], [2.62, 11.95, 22.24], [3.18, 10.06, 21.54], [4.35, 11.6, 21.08], [1.11, 2.1, 30.76], [7.97, 2.46, 29.9], [2.86, 1.69, 29.24], [7.69, 2.36, 27.87], [2.57, 1.59, 27.11], [0.65, 1.96, 26.42], [2.34, 1.54, 25.05], [0.44, 1.87, 24.25], [7.29, 2.23, 23.59], [0.38, 1.83, 22.2], [0.75, 12.26, 21.32], [2.28, 1.45, 20.64], [0.31, 11.1, 30.76], [7.18, 11.46, 29.9], [2.06, 10.69, 29.24], [6.9, 11.37, 27.87], [1.78, 10.59, 27.11], [8.61, 10.96, 26.42], [1.54, 10.5, 25.04], [8.38, 10.89, 24.3], [6.49, 11.28, 23.67], [8.15, 10.91, 22.2], [8.74, 9.07, 21.62], [1.32, 10.42, 21.01], [6.68, 0.97, 30.76], [4.79, 1.33, 29.9], [8.43, 0.56, 29.24], [4.51, 1.24, 27.87], [8.14, 0.46, 27.11], [6.22, 0.83, 26.42], [7.95, 0.41, 25.01], [6.02, 0.76, 24.33], [4.09, 1.12, 23.75], [5.9, 0.68, 22.25], [6.24, 11.12, 20.8], [7.58, 0.24, 21.07], [4.29, 3.22, 30.76], [2.41, 3.58, 29.9], [6.04, 2.81, 29.24], [2.13, 3.49, 27.87], [5.76, 2.72, 27.11], [3.83, 3.08, 26.42], [5.54, 2.67, 25.04], [3.59, 3.03, 24.36], [1.71, 3.37, 23.52], [3.51, 3.04, 22.28], [3.94, 1.05, 21.74], [5.24, 2.58, 21.21], [1.9, 5.47, 30.76], [8.77, 5.83, 29.9], [3.66, 5.06, 29.24], [8.49, 5.74, 27.87], [3.37, 4.97, 27.11], [1.45, 5.33, 26.42], [3.14, 4.9, 25.04], [1.24, 5.25, 24.27], [8.11, 5.61, 23.54], [1.21, 5.27, 22.12], [1.67, 3.36, 21.33], [3.03, 4.86, 21.03], [7.47, 4.35, 30.76], [5.59, 4.71, 29.9], [0.47, 3.94, 29.24], [5.31, 4.61, 27.87], [0.19, 3.84, 27.11], [7.02, 4.21, 26.42], [8.75, 3.77, 25.0], [6.82, 4.13, 24.31], [4.9, 4.48, 23.65], [6.8, 4.12, 22.19], [7.18, 2.17, 21.39], [8.49, 3.72, 21.1], [5.09, 6.6, 30.76], [3.2, 6.96, 29.9], [6.84, 6.19, 29.24], [2.92, 6.86, 27.87], [6.55, 6.09, 27.11], [4.63, 6.46, 26.42], [6.35, 6.01, 25.06], [4.4, 6.37, 24.39], [2.53, 6.75, 23.54], [4.36, 6.34, 22.32], [4.9, 4.53, 21.54], [6.13, 6.04, 20.99], [2.7, 8.85, 30.76], [0.81, 9.21, 29.9], [4.45, 8.44, 29.24], [0.53, 9.12, 27.87], [4.17, 8.34, 27.11], [2.24, 8.71, 26.42], [3.97, 8.3, 25.05], [2.04, 8.61, 24.35], [0.14, 8.98, 23.69], [1.89, 8.57, 22.26], [2.55, 6.77, 21.28], [3.79, 8.22, 21.72], [8.27, 7.72, 30.76], [6.38, 8.08, 29.9], [1.27, 7.31, 29.24], [6.1, 7.99, 27.87], [0.98, 7.22, 27.11], [7.81, 7.58, 26.42], [0.8, 7.12, 25.03], [7.63, 7.48, 24.37], [5.7, 7.88, 23.85], [7.62, 7.46, 22.32], [8.05, 5.63, 21.33], [0.6, 7.11, 21.18], [5.88, 9.97, 30.76], [4.0, 10.33, 29.9], [7.63, 9.56, 29.24], [3.72, 10.24, 27.87], [7.35, 9.47, 27.11], [5.43, 9.83, 26.42], [7.15, 9.4, 25.05], [5.22, 9.83, 24.37], [3.32, 10.12, 23.66], [5.18, 9.83, 22.23], [5.7, 7.86, 21.82], [6.87, 9.13, 20.8]], "largest_force_eV_per_A": 0.031}, "run_times": ["structure search with the learned potential PET-MAD and D3 (260 atoms): 408 s on 16 vCPUs (Intel Xeon).", "r²SCAN+rVV10 relaxation of a slab in our DFT code, 3 runs (128 to 260 atoms): 107 to 887 s each on 16 vCPUs (AMD EPYC, Intel Xeon).", "r²SCAN+rVV10 single point of a slab in our DFT code (260 atoms): 288 s on 60 vCPUs (AMD EPYC).", "r²SCAN+rVV10 single point of a slab in our DFT code, 2 runs (128 to 132 atoms): 68 to 93 s each on 16 vCPUs (AMD EPYC)."]}